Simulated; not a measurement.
{"formula": "KBe2CrF8", "space_group": "R-3", "property": "orbital make-up of the electronic states", "method": {"name": "r²SCAN+U (U = 1 eV on Cr), with Löwdin's projections of the states", "program": "our DFT code", "known_error": "In our tests on eleven compounds of Cr to Ni, VASP's U, which acts on other orbitals than our DFT code's, gave the d states 1 to 9 points more of the valence edge, in one made the lowest empty state another band's, and moved the d states' centre up by up to 0.4 eV and the anion's p down by up to 0.6 in the five where those were compared, while another choice of orbitals often changes a share by 10 to 60% of itself."}, "notes": ["Our DFT code projects the states on free atoms' orbitals, made orthogonal by Löwdin's method, and our own script averages over energy, so counts and shares are approximate.", "A shell's centre is the mean energy of the middle 80% of its filled states, over all its element's atoms, and its marks are the means around their 10% and 90% points. Its count includes its share of the bonds, so a formally empty shell has one too.", "What a shell has below the lowest energy that is counted, as in the 2s bands of N, O and F, is left out, so its count can be short.", "Energies are from the valence-band top, and states are counted down to −12 eV, or −17 for K 3p. A shell may have gaps between its marks, so its centre is a mean and needn't be a level. Weight in a distant band can pull a mark far out, and the centre too.", "The U lowers the filled states of the shell that it acts on and raises the empty ones, so these figures depend on its size.", "The shares of the highest filled and the lowest empty state are means over any states that are degenerate with them. Those within 0.3 eV can differ, since a flatter band nearby can outweigh that state.", "The rest of the states lies in shells that aren't named, such as most elements' outer s, or in no orbital, as between the atoms. Most metals' empty p shells aren't projected on, so their neighbours' counts and shares take in part of that weight.", "The remaining notes are on the crystal's structure and ground state.", "In our tests on five chlorides and bromides, the gap in r²SCAN with a U was up to 1.5 eV too narrow. We have tested no fluoride, whose gap may be several eV too narrow.", "r²SCAN+U can choose the wrong magnetic order, or give one to a crystal that really has none."], "caution": "The crystal's structure or ground state is in some doubt; see the notes after the results.", "values": {"filled_shells": {"K 3p": {"electrons_per_atom": 6.0, "centre_eV": -10.12, "lower_mark_eV": -10.2, "upper_mark_eV": -10.1}, "Cr 3d": {"electrons_per_atom": 3.8, "centre_eV": -1.93, "lower_mark_eV": -5.4, "upper_mark_eV": 0.0}, "F 2p": {"electrons_per_atom": 5.6, "centre_eV": -3.23, "lower_mark_eV": -5.4, "upper_mark_eV": -1.4}}, "shares_within_0.3_eV_of_the_valence_band_top_percent": {"Cr 3d": 69, "F 2p": 27, "the rest": 4}, "shares_within_0.3_eV_of_the_conduction_band_bottom_percent": {"Cr 3d": 74, "F 2p": 18, "the rest": 7}, "shares_of_the_highest_filled_state_percent": {"Cr 3d": 65, "F 2p": 33, "the rest": 3}, "shares_of_the_lowest_empty_state_percent": {"Cr 3d": 74, "F 2p": 18, "the rest": 8}, "other_spins_edge_below_the_valence_band_top_eV": 1.12, "other_spins_edge_above_the_conduction_band_bottom_eV": 0.82, "top_and_bottom_have_opposite_spins": false}, "structure": {"cell": {"a": 4.725, "c": 23.387}, "sites": [["K", "3a", 0, 0, 0], ["Be", "6c", 0, 0, 0.2398], ["Cr", "3b", 0, 0, 0.5], ["F", "6c", 0, 0, 0.303], ["F", "18f", 0.0098, 0.3716, 0.8819]], "relaxed_in": "r²SCAN+U (U = 1 eV on Cr)", "starting_structure": "a calculated one from the Alexandria database"}, "ground_state": {"method": "r²SCAN+U", "program": "our DFT code", "energy_above_hull_meV_per_atom": 11, "magnetic_order": "ferromagnetic", "kind_of_order_is_decided_in_this_method": false}, "notes_on_the_results": {"notes": ["The highest energy at which K 3p holds most of the states is −10.05 eV, and the next band begins 3.80 eV above that.", "The remaining notes are on the crystal's structure and ground state.", "The magnetic order is undecided, since the lowest states are too close to rank with confidence."]}, "run_times": {"this_property": ["Our DFT code, r²SCAN+U single point with density of states (12 atoms, 6×6×6 k-mesh, 14×14×14 k-mesh for the density of states, spin-polarised): 36 s on 16 vCPUs (Intel Xeon)."]}}